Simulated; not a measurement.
{"formula": "ZrO2", "space_group": "P2_1/c", "property": "point defect", "of": {"defect": "F on O's site", "site": ["O", "4e", 0.4313, 0.1674, 0.6551]}, "method": {"name": "r²SCAN supercell at one k-point, searched from several starting structures in PBEsol, corrected for its size, and set against HSE06's band edges, with the energies of the states that are stable or nearly so from a larger supercell of 144 atoms", "program": "VASP 6.6.1, with our DFT code for the band edges and the permittivity, and pydefect 0.10.1 for the correction", "known_error": "Twenty donors' levels were 0.15 eV from measured ones on average, but the seven deeper than 0.1 eV were 0.4 off and the worst 1.4; formation energies were 0.5 eV off for Schottky and Frenkel pairs, nearly all in halides, and a like calculation of neutral oxygen vacancies was 0.8 eV off; those tests had no larger supercell."}, "notes": ["Only the nearest neighbours are listed, so longer bonds may be left out. An element's sites are numbered in the order in which the structure lists them. HSE06 often makes so wide a gap too narrow, by a few tenths of an eV or, in the widest, by over 2 eV, so levels may lie further from one edge or both than is given, and one just inside the true gap may be missed. The edges' error also passes into the formation energies of charged states, and of those with a shallow or localised carrier.", "The remaining notes are on the crystal's structure and ground state.", "The gap in r²SCAN is typically 20 to 30% too narrow, by our tests."], "structure": {"cell": {"a": 5.154, "b": 5.225, "c": 5.332, "beta": 99.41}, "sites": [["Zr", "4e", 0.2239, 0.0422, 0.2903], ["O", "4e", 0.0503, 0.7427, 0.5222], ["O", "4e", 0.4313, 0.1674, 0.6551]], "relaxed_in": "r²SCAN", "starting_structure": "a measured one from the Crystallography Open Database"}, "values": {"host_band_gap_eV": 5.21, "stable_charges": [1, 0], "further_charges_may_be_stable": true, "transition_levels": [{"charges": "+1/0", "above_valence_band_eV": 4.8, "below_conduction_band_eV": 0.41, "kind": "electron localised at the defect"}], "formation_energy_with_fermi_level_at_valence_band_top_eV": {"+1": -4.31, "0": 0.49}, "formation_energy_with_fermi_level_in_mid_gap_eV": -1.7, "growth_for_these_energies": {"favours_the_defect": "most", "chemical_potentials_from_elements_at_0_K_eV": {"F": -4.96, "O": -5.42}, "in_equilibrium_with": ["solid ZrF₄ from the Materials Project", "solid ZrO (structure by analogy)"]}, "unpaired_electrons": {"+1": 0, "0": 1}, "capture_of_a_carrier": {"charge_before": 0, "captures": "hole", "zero_phonon_line_eV": 4.8, "relaxation_energy_eV": 0.7, "mean_phonon_energy_meV": 69, "huang_rhys_factor": 10.1, "classical_barrier_to_nonradiative_capture_eV": 5.98, "emission_peak_if_radiative_eV": 4.1, "emission_width_at_300_K_eV": 0.56}}, "ground_state": {"method": "r²SCAN", "program": "our DFT code", "energy_above_hull_meV_per_atom": 0, "magnetic_order": "none"}, "notes_on_the_results": {"notes": ["Charges from +1 to −1 were calculated, in a supercell of 72 atoms whose images lie 9.6 Å apart. There, at one mean-value k-point, away from Γ, VASP relaxed 23 defect structures with PBEsol, and then, with r²SCAN, the best at each charge that the defect held. A relaxation stops, often at its first step in the second functional, once it is predicted to gain under 4 meV more in the first or 8 meV in the second, and that gain is counted. One that runs out of steps may have up to 50 meV left. The size correction (after Kumagai and Oba) uses a static permittivity of 17 to 23 by axis. Each of two sites of O had its own search through the charges. The numbers here are for the site O2, on which the defect costs least in r²SCAN, to within 0.05 eV, at a charge of 0.", "Aligned by the mean electrostatic potential, HSE06's valence-band top lies 0.70 eV below r²SCAN's, and its conduction-band bottom 0.36 eV above r²SCAN's, whose gap is 4.15 eV with the supercell's settings. Unless it is said below, a deep level stays put while those edges move, so its depth changes by that edge's shift.", "With r²SCAN, VASP also relaxed the states that are stable or nearly so in a larger supercell, of 144 atoms whose images lie 12.5 Å apart, and corrected them likewise. That changed their energies by +0.01 eV at +1 and 0.00 eV at 0 with the electron trapped. The results include those changes, while the structures, the relaxation that follows a capture and any other state's energy are the first cell's. Counting from the valence-band top, the first cell alone gave (+1/0) at 4.80 eV.", "At the level (+1/0) the electron is localised on a single Zr (one with 1 F and 6 O neighbours). Its energy is taken from the orbital that it fills, in the distorted cell with that orbital empty, since r²SCAN would spread it out, and moves with the conduction-band bottom from r²SCAN to HSE06. It isn't known whether the defect can turn negative, since no starting structure put a second electron into the first one's distortion.", "At a charge of +1, it has 3 Zr at 2.17 to 2.30 Å and 2 O at 2.50 to 2.56 Å, where O had 3 Zr at 2.05 to 2.16 Å and 2 O at 2.55 to 2.58 Å. At a charge of 0 the defect has the localised electron. 53% of its orbital is on one Zr, with 9% on another Zr nearby. The first Zr's 6 bonds to O, of 2.05 to 2.24 Å, change by between −0.02 and +0.08 Å, and its bond to F, of 2.20 Å, hardly changes.", "At a charge of 0 the defect can capture a hole from the valence-band top, which frees 4.80 eV. The atoms then move, by 1.3 amu^½ Å in mass-weighted distance, and give 0.70 eV to phonons, so the emission peaks at 4.10 eV. Of that relaxation, 0.30 eV is the correction for the cell's size, mostly for the ions' polarisation beyond it. The motion and its forces are only those within the cell. By the forces that set off that motion, the phonons' mean energy is 69 meV, and so the Huang–Rhys factor is 10. That makes the band 0.52 eV wide at half its height in the cold, and 0.56 eV at 300 K. The two states' parabolas cross 6.0 eV up, which is the classical barrier to capture without light. Any error in HSE06's gap passes into these energies. Stiff modes rule the phonons' mean energy, so the Huang–Rhys factor is a lower bound. The hole is taken from its band's edge, though by this method it first traps itself in this crystal, by 0.38 eV, which would lower the zero-phonon line by as much. In our tests in GaN, this method's emission peaks were 0.15 to 0.9 eV too low.", "The levels on the other site are only for information, and are from r²SCAN's energies in the first supercell, counted from HSE06's valence-band top. On O1 it costs 0.48 eV more in mid-gap, and has (+1/0) at 4.88 eV.", "F₂ and O₂ are taken as no richer than at 1000 K and 1 bar, and all else is at 0 K. With the Fermi level less than 4.31 eV above the valence-band top its energy is below zero, so it would form until it had pushed the Fermi level back."]}, "run_times": {"this_property": ["Our DFT code, r²SCAN single point (12 atoms, 72 k-points): 8 s on 4 vCPUs (AMD EPYC).", "Our DFT code, HSE06 single point with band energies (12 atoms, 40 k-points, bands at 5 k-points): 29 s on 16 vCPUs (AMD EPYC).", "Our DFT code, r²SCAN single point with band energies (12 atoms, 126 k-points, bands at 4 k-points): 7 s on 4 vCPUs (AMD EPYC).", "Our DFT code, r²SCAN DFPT Γ-point phonons, permittivity and Born charges with their ground state (12 atoms, 72 k-points, further k-points of its own for the field's response): 28 s on 16 vCPUs (Intel Xeon).", "pydefect, finite-size charge corrections, 35 runs: 2 to 3 s each on 4 vCPUs, summing to 82 s.", "Its runs, timed or not, include those on the perfect crystal, and any on an element, but not those behind its hull of competing phases."]}}